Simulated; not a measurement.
{"formula": "Mn2OF3", "space_group": "Pnma", "property": "band gap", "method": {"name": "HSE06, without phonons or spin–orbit coupling", "program": "dft", "known_error": "In our tests on 44 magnetic insulators of 3d metals, HSE06 missed the measured gap, mostly an edge of absorption, by 0.7 eV on average, and was usually too wide."}, "notes": ["HSE06's band edges were sought on its k-mesh, at points where the ground state's bands lie at or near their edges, and where its own levels pointed to a narrower gap. So a place that symmetry doesn't fix is usually taken from those bands, and is only rough.", "Excitations within a partly filled d shell can absorb light far below this gap.", "Coordinates of k are in the reciprocal axes of the conventional cell.", "The remaining notes are on the crystal's structure and ground state.", "r²SCAN+U can choose the wrong magnetic order, or give one to a crystal that really has none."], "caution": "The crystal's structure or ground state is in some doubt; see the notes after the results.", "structure": {"cell": {"a": 10.299, "b": 6.07, "c": 5.033}, "sites": [["Mn", "4a", 0, 0, 0], ["Mn", "4c", 0.2347, 0.25, 0.4774], ["O", "4c", 0.4265, 0.25, 0.3424], ["F", "4c", 0.0874, 0.25, 0.7519], ["F", "8d", 0.1623, 0.0104, 0.2145]], "relaxed_in": "r²SCAN+U (U = 1.7 eV on Mn)", "starting_structure": "a calculated one from the Materials Project"}, "values": {"band_gap_eV": 2.66, "gap_type": "indirect", "valence_top_at": "zone-boundary point k = (0.5, 0, 0)", "conduction_bottom_at": "near k = (0.06, 0.43, 0.03)", "least_direct_gap_eV": 2.76, "least_direct_gap_at": "zone-boundary point k = (0, 0, 0.5)", "sizes_of_the_largest_moments_within_atomic_spheres_μB": {"Mn": 4.19}}, "ground_state": {"method": "r²SCAN+U", "program": "dft", "energy_above_hull_meV_per_atom": 57, "band_gap_eV": 1.3, "magnetic_order": "antiferromagnetic"}, "notes_on_the_results": {"notes": ["The remaining notes are on the crystal's structure and ground state.", "Another structure of this formula, one from the Materials Project in space group Imma, lies 26 meV per atom below the crystal."]}, "run_times": {"this_property": ["HSE06 single point with band energies (24 atoms, 24 k-points, bands at 5 k-points, spin-polarised): 75 s on 16 vCPUs (AMD EPYC)."]}}